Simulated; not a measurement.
{"film": "amorphous InGaZnO₄ of low density (4.75 g/cm³)", "defect": "one added H", "method": "Plane-wave PAW DFT in VASP 6.6.1, with the potentials In_d, Ga_d_GW, Zn, O and H, at 450 eV, in a periodic amorphous cell of about 72 metal atoms, made self-consistent at the one k-point (¼, ¼, ¼). Each run begins with a rough one in PBEsol, which in a charged cell gives a BRMIX warning, as it starts from neutral atoms. Every run is a single point at a structure that r²SCAN relaxed in our DFT code, in a cell that a learned potential had quenched. A defect's structure is a minimum from a search about one site. It needn't be the lowest there, nor its charge the stable one. The cell has one defect for about 100 O, and a uniform background cancels any charge. Its O are matched to the perfect film's by the least movement, which also names any vacant site, and a distance from the defect is from the nearest of that site and its H. The O K edge is the absorption of X-rays by one O's 1s electron, in the dipole approximation, as the mean of three polarisations. The cell is made self-consistent, without spin, with a whole 1s electron or half of one taken from that O and from the cell, in the meta-GGA r²SCAN or LAK. With that density held, the empty levels are found at four special k-points. A line's energy is its level, plus the cost in total energy of the whole hole in the same functional, plus one constant for each method, which puts crystalline ZnO's highest peak at 537.6 eV, the median of seven published spectra, which span 1.1 eV. Lines are Gaussians, 1 eV wide at half height, and there are no vibrations or excitations of a second electron. Everything is for 528 to 548 eV. The edge is where the cross-section first reaches 0.25 Mb, the mean energy is weighted by it, and a peak is a maximum that stands out by 3% of the highest. An initial-state shift is the depth of r²SCAN's 1s level with no hole, less the mean in the perfect cell. For that, the levels of the half of the atoms that lie furthest from the defect are aligned with the perfect cell's. The O is the hydroxyl's, or at a vacancy the one within 4 Å whose level the vacancy changes most, up or down. It's compared with the O at the same site of the perfect film. A film's spectrum would be the mean over all its O. The initial-state shifts aren't corrected for the charged defect's periodic images or background. In, Ga and Zn count as bonded to O within 2.65, 2.35 and 2.5 Å, and to H within 2.45, 2.2 and 2.25, and H to O within 1.3.", "film's_making": "The film is modelled by 8 cubic, periodic and stoichiometric cells of 168 atoms, with no surface and no hydrogen of their own. A learned potential cooled each from a melt, at 10 K/ps from 1,900 to 700 K, in a swollen box that it then released, which left it less dense, with wider voids. r²SCAN relaxed the cells to zero pressure, though a cube keeps a shear stress of about 1 GPa, and aged them: it put a vacancy (neutral, and +2) or a proton at each O, or a hydride beside each metal atom, relaxed, undid that and relaxed again, and kept any form that was over 0.04 eV lower with no O–O or metal–metal bond. A wider search can still find lower ones. A sputtered or ALD film isn't made so, and its structure may differ.", "known_errors": "At three sites in r²SCAN with a whole hole, a 3×3×3 mesh in place of the four k-points changed the cross-section by 1% on average, and moved the edge and peaks by at most 0.1 eV, though a faint peak can come or go. No larger cell was tried, and no second code has repeated a spectrum.", "lab_check": "Six measured peaks of crystalline β-Ga₂O₃, In₂O₃ and Mg(OH)₂ were compared with our nearest ones. On the scale that we had fixed beforehand, from the highest peaks of ZnO and MgO, r²SCAN's with a whole hole were 1.0 eV off on average, or 30% of the peaks' spacing, which misses our bar of 15%. That matched different peaks of MgO, so after seeing the spectra we set the scale here on ZnO alone. On it the miss is 0.5 eV (15%) with a whole hole in either functional, which is no fresh test. Half a hole does as well on the oxides, but gives no separate first peak in the hydroxide. The heights weren't checked, and we found no measured spectrum of a film like these or of a defect.", "series": "O K edges: added H atoms in amorphous InGaZnO₄ of low density (4.75 g/cm³)", "cell": {"name": "cell 5, site 116", "atoms_with_no_defect": "In24 Ga24 Zn24 O96", "side_Å": 13.77, "film's_density_g/cm³": 4.75}, "charge": "+1", "hydrogen_is": "a hydroxyl", "atoms_within_4_Å_of_the_defect_or_described_below,_by_their_numbers_in_this_cell,_xyz_in_Å": "H 168: 0.00 0.00 0.00; O 107: 0.73 0.46 -0.45; O 116: -1.88 -0.70 -0.32; O 154: 1.40 -1.61 1.10; Ga 42: 2.44 -0.58 -0.11; In 3: 0.11 1.88 -2.11; In 4: -2.54 1.26 -0.79; In 15: -1.37 -1.42 -2.22; In 1: 1.88 2.29 0.63; O 128: -1.49 0.65 -2.61; O 90: 2.13 0.86 2.22; O 127: -2.35 1.80 1.25; O 92: -1.29 2.97 -0.93; In 16: -2.75 -1.53 1.32; O 105: -0.25 -3.20 -1.32; Zn 59: 1.15 -3.29 0.15; O 157: 2.66 -1.49 -1.71; O 156: 3.31 1.10 -0.46; Ga 35: 2.12 -0.96 2.65; Ga 37: -1.27 3.32 0.90; O 74: 1.63 3.04 -1.36; Ga 46: 1.67 -1.03 -3.17; O 134: 0.39 3.33 1.68; O 75: 1.64 0.87 -3.35; O 98: -1.82 -1.25 3.23", "about_this_form": ["The film doesn't go back once this defect is undone, so its changes include a lasting rearrangement."], "O": "atom 107", "is": "a hydroxyl's O", "neighbours_(and_how_many_O_each_metal_has)": "Ga at 2.04 Å (5 O), In at 2.26 Å (5 O), In at 2.42 Å (6 O); H at 0.976 Å", "from_the_defect_Å": 0.98, "in_the_perfect_film": "Ga at 1.99 Å (5 O), Ga at 2.00 Å (5 O), In at 2.22 Å (5 O), In at 2.27 Å (6 O)", "moved_from_there_Å": 1.17, "initial-state_shift_in_r²SCAN_eV": 0.72, "of_which_the_change_from_the_perfect_film_eV": 1.09, "absorption_in_the_perfect_film": {"cross-section_in_Mb_at_every_0.5_eV_from_528_eV": {"r²SCAN, whole hole": "0.00 0.00 0.00 0.00 0.00 0.01 0.05 0.14 0.31 0.50 0.60 0.65 0.83 1.05 1.06 0.84 0.68 0.66 0.72 0.76 0.76 0.68 0.73 0.88 0.92 0.76 0.61 0.56 0.51 0.44 0.40 0.38 0.34 0.31 0.31 0.31 0.31 0.32 0.30 0.27 0.26", "r²SCAN, half a hole": "0.00 0.00 0.00 0.00 0.01 0.04 0.09 0.20 0.33 0.45 0.49 0.55 0.75 1.03 1.10 0.96 0.82 0.74 0.76 0.90 0.88 0.80 0.88 1.06 1.07 0.95 0.90 0.84 0.72 0.62 0.54 0.47 0.43 0.41 0.39 0.39 0.40 0.38 0.33 0.31 0.31", "LAK, whole hole": "0.00 0.00 0.00 0.00 0.00 0.02 0.06 0.16 0.32 0.47 0.53 0.60 0.81 1.05 1.05 0.82 0.67 0.63 0.64 0.71 0.75 0.68 0.71 0.85 0.88 0.74 0.62 0.57 0.51 0.43 0.40 0.37 0.33 0.31 0.31 0.31 0.32 0.32 0.29 0.26 0.25"}, "peaks_in_eV_(and_Mb)": {"r²SCAN, whole hole": "534.7 (1.10), 537.7 (0.77), 539.8 (0.94)", "r²SCAN, half a hole": "534.8 (1.11), 537.7 (0.92), 539.7 (1.10)", "LAK, whole hole": "534.7 (1.09), 537.9 (0.75), 539.8 (0.89)"}, "edge_eV": {"r²SCAN, whole hole": 531.83, "r²SCAN, half a hole": 531.72, "LAK, whole hole": 531.79}, "mean_energy_eV": {"r²SCAN, whole hole": 538.57, "r²SCAN, half a hole": 538.94, "LAK, whole hole": 538.6}}, "absorption_with_the_defect": {"cross-section_in_Mb_at_every_0.5_eV_from_528_eV": {"r²SCAN, whole hole": "0.00 0.00 0.00 0.00 0.00 0.00 0.00 0.00 0.01 0.04 0.08 0.20 0.35 0.46 0.60 0.86 1.25 1.72 1.80 1.42 1.01 0.79 0.67 0.63 0.60 0.58 0.56 0.54 0.54 0.47 0.42 0.39 0.39 0.46 0.52 0.49 0.43 0.42 0.41 0.37 0.34", "r²SCAN, half a hole": "0.00 0.00 0.00 0.00 0.00 0.00 0.00 0.01 0.02 0.06 0.12 0.20 0.26 0.33 0.44 0.56 0.76 1.08 1.22 1.26 1.39 1.28 1.07 0.98 0.97 0.89 0.77 0.76 0.76 0.67 0.56 0.49 0.50 0.56 0.60 0.58 0.56 0.55 0.50 0.44 0.40", "LAK, whole hole": "0.00 0.00 0.00 0.00 0.00 0.00 0.00 0.00 0.01 0.04 0.08 0.19 0.34 0.46 0.63 0.91 1.30 1.75 1.70 1.25 0.91 0.75 0.67 0.63 0.60 0.58 0.54 0.51 0.52 0.48 0.42 0.40 0.40 0.46 0.50 0.48 0.43 0.43 0.42 0.37 0.33"}, "peaks_in_eV_(and_Mb)": {"r²SCAN, whole hole": "536.8 (1.84), 545.1 (0.52)", "r²SCAN, half a hole": "538.1 (1.40), 545.0 (0.60)", "LAK, whole hole": "536.7 (1.81), 545.1 (0.50)"}, "edge_eV": {"r²SCAN, whole hole": 533.66, "r²SCAN, half a hole": 533.94, "LAK, whole hole": 533.7}, "mean_energy_eV": {"r²SCAN, whole hole": 539.49, "r²SCAN, half a hole": 540.21, "LAK, whole hole": 539.51}}, "change_from_the_perfect_film_eV": {"edge": {"r²SCAN, whole hole": 1.83, "r²SCAN, half a hole": 2.21, "LAK, whole hole": 1.92}, "mean energy": {"r²SCAN, whole hole": 0.92, "r²SCAN, half a hole": 1.27, "LAK, whole hole": 0.91}}, "run_times": ["r²SCAN ground state, with core levels and field gradients, in VASP, 2 runs (168 to 169 atoms): 729 to 758 s each on 16 vCPUs (AMD EPYC, Intel Xeon).", "r²SCAN single point with a core hole, and its absorption at that density, in VASP, 2 runs (168 to 169 atoms): 2,028 to 3,371 s each on 16 vCPUs (AMD EPYC, Intel Xeon).", "r²SCAN single point with half a core hole, and its absorption at that density, in VASP, 2 runs (168 to 169 atoms): 2,040 to 3,053 s each on 16 vCPUs (Intel Xeon).", "LAK single point with a core hole, and its absorption at that density, in VASP, 2 runs (168 to 169 atoms): 2,992 to 3,080 s each on 16 vCPUs (AMD EPYC, Intel Xeon).", "LAK ground state, with core levels and field gradients, in VASP, 2 runs (168 to 169 atoms): 982 to 1,189 s each on 16 vCPUs (AMD EPYC, Intel Xeon)."]}